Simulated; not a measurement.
{"formula": "Hf", "space_group": "P6_3/mmc", "property": "relaxed structure and ground state", "method": {"name": "LAK", "program": "VASP 6.6.1", "in_general": "The crystal is relaxed with density functional theory in VASP, a plane-wave PAW code, using LAK, a meta-GGA functional, with spin. DFT starts from a learned potential's guess (PET-MAD or PET-OMat) where that lies near the starting structure, and from the starting structure too where the guess goes far. A few collinear magnetic orders are tried wherever a moment survives, and the relaxation keeps the starting symmetry unless such an order lowers it. All this is at 0 K, for perfectly ordered crystals, without zero-point energy, spin–orbit coupling, a Hubbard U or long-range dispersion forces. VASP gives the energies, forces and stresses, and our own optimiser moves the atoms and the cell, with the stress corrected for the finite cutoff."}, "structure": {"cell": {"a": 3.25, "c": 5.125}, "sites": [["Hf", "2c", "1/3", "2/3", 0.25]], "relaxed_in": "LAK", "starting_structure": "a measured one from the Crystallography Open Database", "before_relaxation": {"space_group": "P6_3/mmc", "cell": {"a": 3.196, "c": 5.051}, "sites": [["Hf", "2c", "1/3", "2/3", 0.25]]}}, "values": {"volume_Å3_per_atom": 23.45, "density_g_per_cm3": 12.64, "formation_energy_eV_per_atom": 0.0, "band_gap_eV": 0.0, "magnetic_order": "none"}, "measured": ["Measured at an unlisted temperature: a = 3.196 Å and c = 5.051 Å (Russell, Journal of Applied Physics 24, 232, 1953; COD 1539076). The relaxed volume is 4.9% larger."], "notes_on_the_results": {"notes": ["Relaxed Hf: space group P6_3/mmc, 2 atoms in the primitive cell, 23.45 Å³ per atom, 12.64 g/cm³", "Neighbours: Hf has 12 Hf (6 at 3.18 and 6 at 3.25 Å) [anticuboctahedron].", "Formation energy: 0.000 eV per atom, from hcp Hf (space group P6_3/mmc).", "Magnetism: no moments. No lower state came from starting with parallel spins.", "Band gap (LAK): none, so it is a metal. The density of states at the Fermi level, averaged over about 0.1 eV, is 0.58 per eV per atom."]}, "run_times": {"this_calculation": ["VASP, LAK single point, 3 runs (2 atoms, light settings): from 31 s (1,152 k-points) to 4.4 min (1,152 k-points, spin-polarised) on 4 vCPUs (AMD EPYC), summing to 8.0 min.", "The learned potential PET-OMat, finite-difference Hessian to precondition DFT's relaxation, 2 runs (2 atoms): 9 to 11 s each on 4 vCPUs (AMD EPYC).", "VASP, LAK relaxation (2 atoms, 1,352 k-points, 4 steps): 2.3 min on 4 vCPUs (AMD EPYC).", "VASP, LAK relaxation (2 atoms, 2,816 k-points, 4 steps): 1.8 min on 16 vCPUs (Intel Xeon).", "VASP, LAK single point with band energies (2 atoms, 1,152 k-points, bands at 188 k-points): 82 s on 4 vCPUs (AMD EPYC).", "Together these used 76 vCPU-minutes."]}}